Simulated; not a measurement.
{"formula": "CaNb2O6", "space_group": "Pbcn", "property": "dielectric response", "method": {"name": "r²SCAN perturbation theory, at 0 K", "program": "dft", "known_error": "In our tests against measurements, in r²SCAN, electronic permittivities under 5, in transition metals' compounds, were typically 10% off (4 crystals), and static ones under 20 were 4% off (85, mostly measured at room temperature)."}, "notes": ["The indices and the reflectance, at normal incidence, hold well below the gap and above the vibrations, and the polarisability is by Clausius and Mossotti's relation. A single permittivity is a mean over directions, and the single index and the reflectance follow from the mean electronic permittivity. The principal indices are listed lowest first, and the birefringence is their spread.", "Tensors have x along a and y in the plane of a and b, and a Born tensor is that of the atom at its site's listed position, with a row for each direction of the field. An element's sites are numbered in the structure's order.", "The listed frequencies are harmonic, at Γ and transverse, with each degenerate set given once. Stability away from Γ wasn't calculated.", "The remaining notes are on the crystal's structure and ground state.", "In a wide-gap oxide of Ti, V, Nb, Ta, Mo or W, the gap in r²SCAN is typically 0 to 15% below the measured edge of absorption, by our tests."], "values": {"static_permittivity": 19.1, "electronic_permittivity": 4.37, "ionic_permittivity": 14.7, "refractive_index": 2.09, "principal_refractive_indices": [2.047, 2.055, 2.169], "birefringence": 0.122, "reflectance_below_the_gap": 0.125, "electronic_polarisability_Å3_per_formula_unit": 14.3, "static_permittivity_tensor": [[17.7, 0, 0], [0, 16.3, 0], [0, 0, 23.2]], "electronic_permittivity_tensor": [[4.19, 0, 0], [0, 4.22, 0], [0, 0, 4.7]], "born_charges_e": [{"site": "Ca", "mean": 2.91, "tensor": [[3.74, 0, 0.08], [0, 2.5, 0], [-0.06, 0, 2.48]]}, {"site": "Nb", "mean": 5.66, "tensor": [[4.86, 0.02, 0.15], [-1.06, 5.51, 0.55], [0.29, -0.6, 6.63]]}, {"site": "O1", "mean": -2.09, "tensor": [[-2.4, -1.14, -0.64], [-1.12, -2.34, -0.43], [-0.62, -0.27, -1.54]]}, {"site": "O2", "mean": -2.53, "tensor": [[-1.94, -0.13, 0.5], [-0.08, -2.33, -1.06], [0.63, -1.23, -3.32]]}, {"site": "O3", "mean": -2.5, "tensor": [[-2.38, 0.93, 1.16], [1.31, -2.09, -0.35], [1.55, -0.26, -3.02]]}], "infrared_active_frequencies_cm-1": [108, 129, 138, 144, 153, 158, 175, 185, 206, 214, 224, 234, 235, 244, 252, 266, 276, 282, 310, 323, 350, 351, 377, 385, 430, 440, 457, 477, 489, 529, 577, 616, 648, 736, 740, 846, 865, 895], "permittivity_that_each_adds": [0.54, 1.46, 0.15, 0.08, 0.18, 0.05, 0.12, 0.43, 0.0, 0.95, 1.2, 0.06, 0.0, 2.07, 2.08, 0.71, 0.08, 0.5, 0.01, 0.2, 0.16, 0.5, 0.1, 0.17, 0.26, 0.13, 0.36, 0.11, 0.02, 1.02, 0.26, 0.12, 0.03, 0.12, 0.35, 0.08, 0.02, 0.01], "other_optical_frequencies_cm-1": [59, 61, 84, 101, 117, 126, 129, 133, 158, 162, 167, 181, 185, 195, 195, 196, 204, 204, 216, 218, 221, 232, 239, 243, 247, 255, 256, 262, 265, 282, 287, 290, 291, 291, 311, 312, 336, 344, 354, 365, 373, 380, 386, 422, 428, 430, 447, 448, 482, 489, 490, 494, 532, 593, 596, 619, 633, 662, 701, 704, 739, 833, 843, 844, 853, 904, 907], "highest_polar_longitudinal_frequency_cm-1": 906}, "measured": ["The measured highest Raman-active phonon that isn't an LO mode is 904 cm⁻¹, at room temperature, by Raman scattering, on a nanopowder (Mathai et al., Advances in Condensed Matter Physics, 2014).", "The measured static permittivity is 18.1, by microwave resonance, on a polycrystal (Chen et al., Journal of Materials Science Materials in Electronics, 2013).", "The measured refractive index is 2.07, for visible light polarised along a, from the other indices and optic angle, on a single crystal (Rowland et al., Mines Branch Research Report R 48, 1959). In this crystal's measurements the axes have been renamed where needed, so that a, b and c should be those of about 14.93, 5.75 and 5.20 Å. The papers and the calculated cell may name them otherwise.", "The measured refractive index is 2.1, for visible light polarised along b, by the immersion method, on a single crystal (Rowland et al., Mines Branch Research Report R 48, 1959). In this crystal's measurements the axes have been renamed where needed, so that a, b and c should be those of about 14.93, 5.75 and 5.20 Å. The papers and the calculated cell may name them otherwise.", "The measured refractive index is 2.19, for visible light polarised along c, by the immersion method, on a single crystal (Rowland et al., Mines Branch Research Report R 48, 1959). In this crystal's measurements the axes have been renamed where needed, so that a, b and c should be those of about 14.93, 5.75 and 5.20 Å. The papers and the calculated cell may name them otherwise.", "A measured frequency includes anharmonicity, which a harmonic one leaves out, and a mode that the measurement doesn't see can lie higher.", "A static permittivity can change greatly with temperature where a phonon is soft.", "An index that is measured with visible or near-infrared light lies above its long-wavelength limit, and the more so the nearer the light is to the gap.", "Measured: refractive index 2.19 (fersmite, at 589 nm, greatest principal value, natural mineral, about 6 wt% rare-earth oxides and 2 wt% TiO2).", "Measured: static permittivity 22.8 (298 K, component 11, at 5-500 kHz)."], "structure": {"cell": {"a": 15.001, "b": 5.784, "c": 5.218}, "sites": [["Ca", "4c", 0, 0.2221, 0.25], ["Nb", "8d", 0.1651, 0.3138, 0.7009], ["O", "8d", 0.0884, 0.0986, 0.5954], ["O", "8d", 0.0997, 0.4304, 0.9916], ["O", "8d", 0.243, 0.3599, 0.3766]], "relaxed_in": "r²SCAN", "starting_structure": "a measured one from the Crystallography Open Database"}, "ground_state": {"method": "r²SCAN", "program": "dft", "energy_above_hull_meV_per_atom": 0, "magnetic_order": "none"}, "notes_on_the_results": {"notes": ["Of the 14.7 that the ions add to the mean permittivity, 2.08 comes from the vibration at 252 cm⁻¹ (kinetic energy 59% O and 36% Ca), 2.07 from that at 244 cm⁻¹ (49% O and 45% Nb) and 1.46 from that at 129 cm⁻¹ (54% O and 40% Ca). The lowest vibration that adds 0.1 or more is at 108 cm⁻¹ (47% O, 35% Nb and 18% Ca), and adds 0.54. The polar vibrations' mean frequency, weighted by what each adds and taken over inverse squares, is 214 cm⁻¹.", "The lowest optical vibration's kinetic energy is 65% Nb and 33% O, and the highest one's 85% O and 15% Nb.", "The structure's symmetry forbids piezoelectricity."]}, "run_times": {"this_property": ["r²SCAN DFPT Γ-point phonons, permittivity and Born charges with their ground state (36 atoms, 24 k-points, 96-point k-mesh for the field's response in a reduced basis): 9.7 min on 16 vCPUs (AMD EPYC)."]}}